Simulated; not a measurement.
{"formula": "PbTiO3", "space_group": "C2/m", "property": "refractive index and optical absorption", "method": {"name": "r²SCAN+rVV10 by independent particles, moved to HSE06's gap, without excitons, local fields, phonons or spin–orbit coupling", "program": "dft", "known_error": "In our tests on 54 crystals with direct gaps over 1.2 eV, it missed the refractive index measured below the gap by 3% on average, while Abbe numbers were about a quarter too high, and absorption near the edge was often only half the measured."}, "notes": ["Local fields would lower the index and the absorption most for light polarised perpendicular to its layers. In our tests on four layered semiconductors, that index less the one within the layers was 0.2 to 0.6 too high, so a large birefringence may be half the real one, and a small one many times too small or of the wrong sign. If p, d or f levels of Pb form a band edge, spin–orbit coupling mixes them, which can brighten a weak or forbidden transition, though not one that parity forbids.", "The onsets share the error of HSE06's gap. In our tests on 25 oxides of early transition metals to which it gave 2 to 4 eV, HSE06 missed the measured gap, mostly an edge of absorption, by 0.4 eV on average, and was usually too wide.", "Coordinates of k are in the reciprocal axes of the conventional cell.", "The remaining notes are on the crystal's structure and ground state.", "The gap in r²SCAN+rVV10 is typically 20 to 30% too narrow, by our tests."], "caution": "Some of these results are doubtful; see the notes after them.", "values": {"refractive_index_at_long_wavelengths": 2.42, "electronic_permittivity": 5.86, "refractive_index_at_589_nm": 2.54, "refractive_index_at_589_nm_by_polarisation": {"along b": 2.45, "at 42° from a": 2.46, "at 33° from c": 2.71}, "birefringence_at_long_wavelengths": 0.207, "birefringence_at_589_nm": 0.261, "abbe_number": 16, "onset_of_direct_absorption_at_1_per_μm_eV": 3.7, "onset_above_band_gap_eV": 0.18, "onset_of_direct_absorption_at_10_per_μm_eV": 3.86, "direct_absorption_at_589_nm_per_μm": 0, "efficiency_of_an_ideal_solar_cell_0.5_μm_thick_by_direct_absorption_percent": 0.5}, "measured": ["Measured on PbTiO3 (P4mm): electronic permittivity 7 (300 K).", "Measured on PbTiO3 (P4mm): electronic permittivity 6.25.", "Measured on PbTiO3 (tetragonal, P4mm): refractive index 2.75 (at 589 nm).", "Measured on PbTiO3 (P4mm): refractive index 2.5637 (at 1152 nm, in the basal plane, 298 K).", "Measured on PbTiO3 (P4mm): refractive index 2.793 (at 488 nm, in the basal plane, 298 K).", "Measured on PbTiO3 (P4mm): refractive index 2.668 (ceramic, at 633 nm).", "Measured on PbTiO3 (P4mm): refractive index 2.6676 (at 632.8 nm, in the basal plane, 298 K)."], "structure": {"cell": {"a": 10.094, "b": 3.822, "c": 7.17, "beta": 98.97}, "sites": [["Pb", "4i", 0.1122, 0, 0.3585], ["Ti", "4i", 0.3642, 0, 0.0884], ["O", "4i", 0.1664, 0, 0.9621], ["O", "4i", 0.3317, 0, 0.3319], ["O", "4i", 0.4427, 0, 0.8319]], "relaxed_in": "r²SCAN+rVV10", "starting_structure": "a calculated one from the Alexandria database"}, "ground_state": {"method": "r²SCAN+rVV10", "program": "dft", "energy_above_hull_meV_per_atom": 66, "magnetic_order": "none"}, "notes_on_the_results": {"notes": ["Every transition is moved up by 0.85 eV, which makes the least direct gap 3.69 eV, as in HSE06. The band gap in HSE06 is 3.52 eV, and without phonons nothing is absorbed between the two.", "The transition across r²SCAN+rVV10's least direct gap, at a point near k = (0.01, 0.04, 0.18), is forbidden or nearly so: its Kane energy 2|p|²/m is under 0.01 eV. The first transition at that point whose mean Kane energy is 1 eV or more lies 1.88 eV higher.", "The polarisations' onsets lie close together: their spread, from where one reaches 1 per μm to where all do, is 0.05 eV.", "Up to 11 eV, the mean ε₂, smoothed by 0.1 eV, has peaks of 6.2 at 4.4 eV, 9.6 at 5.4 eV and 7.4 at 8.2 eV.", "Spin–orbit coupling, which is left out, narrows the least direct gap by 0.14 eV, and may move the onsets by as much.", "The remaining notes are on the crystal's structure and ground state.", "The crystal lies 66 meV per atom above another structure of this formula, a measured one (COD 2107521) in space group P4mm."]}, "run_times": {"this_property": ["HSE06 single point with band energies (10 atoms, 72 k-points, bands at 9 k-points): 17 s on 16 vCPUs (AMD EPYC).", "r²SCAN+rVV10 single point with independent-particle optics (10 atoms, 120 k-points, 60-point k-mesh for the optics, 85 bands, k·p interpolation between the k-points): 40 s on 4 vCPUs (AMD EPYC).", "r²SCAN+rVV10 single point with independent-particle optics (10 atoms, 120 k-points, 1 k-point for the optics, 27 empty bands): 18 s on 4 vCPUs (AMD EPYC).", "Together these used 8.4 vCPU-minutes."]}}